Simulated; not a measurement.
{"formula": "Cs2CePu2Se6", "space_group": "C2/m", "property": "relaxed structure and formation energy", "method": {"name": "r²SCAN+rVV10", "program": "dft", "known_error": "On compounds of Pa to Cm in our tests, with or without rVV10, it missed over 50 measured formation enthalpies by 0.07 to 0.08 eV per atom and 147 volumes by 2.2% on average."}, "notes": ["A learned potential took the relaxation's first steps, and DFT finished it. No distortion of lower symmetry was looked for, except any that an order of spins or orbitals brings, so the crystal may be unstable against one.", "The values with spin–orbit coupling rest on a further run, with no atom moved and the spins started along c. All the others leave it out. With Pa to Cm we haven't tested the coupling's effect on the formation energy against measurement, and it can differ much between functionals and between programs.", "The hull is built from a list of measured and predicted phases of these elements, in the same method. Most of those were relaxed by a learned potential and then loosely by DFT, which in a few left the potential's cell as it was.", "In our tests the cohesive energies of Th to Cm missed by up to 1 eV per atom.", "The density takes Pu's mass number as 244.", "A label such as Se1 counts that element's sites, in the structure's order.", "The formation energy is relative to bcc Cs, fcc Ce, distorted δ-Pu (not its usual form, antiferromagnetic in r²SCAN+rVV10, unlike the real metal) and trigonal Se.", "Our list of phases has no other structure of this formula, so none was compared.", "r²SCAN leaves the 4f electron of trivalent Ce at the Fermi level, which can make an insulator a metal. A partly filled 4f shell has several states in r²SCAN, and a calculation can end in one that is up to 0.1 eV per atom above the lowest.", "A partly filled 5f shell has several states in r²SCAN, and a calculation can end in one that is up to 0.1 eV per atom above the lowest, with another gap and another ranking of the magnetic orders.", "The moments on plutonium are the spins alone, without the orbital moment, which opposes the spin and is usually as large or larger. The real moments on plutonium, and their order, may be quite different, or they may vanish. With five 5f electrons plutonium's real moment is about 1 μB at most, and with six it is zero, so a larger spin here doesn't mean a larger real moment.", "Plutonium has no stable isotope, so this crystal is radioactive.", "Its two gaps alone don't show whether spin–orbit coupling has inverted the bands.", "With spin–orbit coupling a gap in r²SCAN+rVV10 is usually too narrow, unless the bands are inverted, so it needn't be nearer the real one than the gap without.", "r²SCAN+rVV10 can choose the wrong magnetic order, or give one to a crystal that really has none.", "The moment on Ce is the spin alone, without the orbital moment, which opposes the spin and is usually larger."], "caution": "Some of these results are doubtful; see the notes after them.", "values": {"formation_energy_eV_per_atom": -1.835, "energy_above_hull_meV_per_atom": 19, "cohesive_energy_eV_per_atom": 4.52, "band_gap_eV": 0.31, "gap_is_direct": false, "least_direct_gap_eV": 0.34, "density_g_per_cm3": 5.74, "volume_Å3_per_atom": 36.0, "magnetic_order": "ferromagnetic", "kind_of_order_is_decided_in_this_method": false, "net_moment_μB_per_formula_unit": 10.0, "formation_energy_with_spin_orbit_eV_per_atom": -1.84, "band_gap_with_spin_orbit_eV": 0.13, "dimensions_of_bonding": 3, "is_polar": false, "nearest_neighbours_Å": {"Ce–Se": 2.88, "Pu–Se": 2.91, "Cs–Se": 3.62}, "neighbours": {"Cs": "6 Se (4 at 3.62 and 2 at 3.63 Å)", "Ce": "6 Se at 2.88 Å [CeSe₆ octahedron, angles 86 to 94°]", "Pu": "6 Se (4 at 2.91 and 2 at 2.92 Å) [PuSe₆ octahedron, angles 85 to 95°]", "Se1": "1 Ce at 2.88 Å, 2 Pu at 2.91 Å and 2 Cs at 3.62 Å", "Se2": "1 Ce at 2.88 Å, 2 Pu at 2.91 and 2.92 Å and 2 Cs at 3.62 and 3.63 Å"}, "lowest_mixture_of_other_formulas": [{"formula": "CsCeSe2", "space_group": "R-3m", "share_of_atoms": 0.364, "formation_energy_eV_per_atom": -2.023, "structure_is_by_analogy": true}, {"formula": "CsPuSe2", "space_group": "P6_3/mmc", "share_of_atoms": 0.364, "formation_energy_eV_per_atom": -1.832, "structure_is_from": "Alexandria"}, {"formula": "PuSe2", "space_group": "P2_1/c", "share_of_atoms": 0.273, "formation_energy_eV_per_atom": -1.658, "structure_is_by_analogy": true}], "energy_above_that_mixture_meV_per_atom": 19}, "structure": {"cell": {"a": 7.345, "b": 12.799, "c": 8.782, "beta": 106.36}, "sites": [["Cs", "4g", 0, 0.1675, 0], ["Ce", "2c", 0, 0, 0.5], ["Pu", "4h", 0, 0.3337, 0.5], ["Se", "4i", 0.2687, 0, 0.3159], ["Se", "8j", 0.2262, 0.1651, 0.6835]], "relaxed_in": "r²SCAN+rVV10", "before_relaxation": {"source": "a calculated one from the Alexandria database", "space_group": "C2/m", "cell": {"a": 7.4, "b": 12.843, "c": 8.876, "beta": 106.1}, "sites": [["Cs", "4g", 0, 0.1665, 0], ["Ce", "2c", 0, 0, 0.5], ["Pu", "4h", 0, 0.3337, 0.5], ["Se", "4i", 0.2758, 0, 0.3199], ["Se", "8j", 0.2273, 0.1686, 0.6797]]}}, "notes_on_the_results": {"notes": ["Through its 6 Se, Ce shares edges with 6 Pu. Through its 6 Se, Pu shares edges with 3 Ce and 3 Pu. That count leaves out Cs.", "The magnetic order is undecided, since the states that were compared may fill their orbitals differently.", "The band gap is indirect, from a point near k = (0.28, 0.02, 0.37) to the zone-boundary point k = (0.5, 0.5, −0.5). Both edges of the gap belong to the majority spin. The least direct gap within one spin lies at the zone-boundary point k = (0.5, 0.5, −0.5). r²SCAN puts the filled 5f levels of plutonium too high and the empty ones too low, so the real gap may be much wider than r²SCAN's. Here k is in the reciprocal axes of the conventional cell."]}, "run_times": {"relaxation_and_ground_state": ["The learned potential PET-OMat, first guess at the structure, which DFT may not use (11 atoms): 9 s on 4 vCPUs (AMD EPYC).", "r²SCAN+rVV10 single point (11 atoms, 30 k-points, spin-polarised): 11 min on 4 vCPUs (Intel Xeon).", "r²SCAN+rVV10 single point, 15 runs (spin-polarised, light settings): from 47 s (11 atoms, 108 k-points) to 26 min (22 atoms, 72 k-points) on 16 vCPUs, summing to 1.9 h.", "r²SCAN+rVV10 single point, 4 runs (22 atoms, spin-polarised): from 35 min (64 k-points, light settings) to 2.3 h (120 k-points) on 32 vCPUs (Intel Xeon), summing to 4.7 h.", "r²SCAN+rVV10 relaxation, 3 runs (spin-polarised): from 2.4 min (11 atoms, 48 k-points, 8 steps) to 15 min (22 atoms, 48 k-points, 4 steps) on 16 vCPUs, summing to 24 min.", "r²SCAN+rVV10 relaxation, 7 runs (spin-polarised): from 38 min (11 atoms, 245 k-points, 9 steps) to 4.6 h (22 atoms, 120 k-points, 4 steps) on 32 vCPUs (Intel Xeon), summing to 16 h.", "r²SCAN+rVV10 single point, with its SCF unconverged, 2 runs (22 atoms, 64 k-points, spin-polarised, light settings): 6.0 to 13 min each on 16 vCPUs.", "r²SCAN+rVV10 relaxation, with its SCF unconverged, 5 runs (spin-polarised): from 2.7 min (11 atoms, 245 k-points) to 40 min (22 atoms, 120 k-points) on 16 vCPUs, summing to 72 min.", "r²SCAN+rVV10 single point with band energies, 3 runs (11 atoms, spin-polarised): from 43 s (40 k-points, bands at 19 k-points) to 16 min (245 k-points, bands at 113 k-points) on 16 vCPUs, summing to 29 min.", "r²SCAN+rVV10+SOC single point with band energies, 2 runs (11 atoms, 40 k-points): 6.5 min (with a search for the band edges over many further k-points) and 21 min (bands at 19 k-points) on 16 vCPUs.", "Together these used 728 vCPU-hours."]}}